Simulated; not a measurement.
{"formula": "C16H14Cl2N2O2", "space_group": "P2_1/c", "property": "electric field gradients and quadrupole couplings", "method": {"name": "r²SCAN+rVV10", "program": "dft", "known_error": "In our tests on 74 crystals, 83 quadrupole couplings of various elements lay typically 10% from the measured ones, and within 25% four times in five, though small ones can be far off."}, "notes": ["The gradients are for atoms at rest. Vzz is the tensor's principal value of largest size. A coupling is the size of eQVzz/h, for the isotope's tabulated quadrupole moment Q (Stone, IAEA, INDC(NDS)-0833, 2021). A site's number counts its element's sites in the structure's order.", "Our tests had no ²H, and no ¹⁴N in a molecule. Where water or a CH₃, NH₃ or NH₄ group turns, a measured coupling is an average, and can be far smaller.", "The remaining notes are on the crystal's structure and ground state.", "In a crystal of molecules, the gap in r²SCAN+rVV10 was typically 35 to 45% narrower than by G₀W₀ in our tests."], "caution": "Some of these results are doubtful; see the notes after them.", "structure": {"cell": {"a": 4.805, "b": 10.75, "c": 13.965, "beta": 100.48}, "sites": [["C", "4e", 0.014, 0.0957, 0.2921], ["C", "4e", 0.028, 0.669, 0.4558], ["C", "4e", 0.0935, 0.0571, 0.0005], ["C", "4e", 0.1007, 0.1317, 0.6252], ["C", "4e", 0.1301, 0.5592, 0.9173], ["C", "4e", 0.1879, 0.053, 0.3761], ["C", "4e", 0.217, -0.0254, 0.7512], ["C", "4e", 0.2707, 0.0879, 0.7108], ["H", "4e", 0.057, 0.1836, 0.2601], ["H", "4e", 0.1122, 0.0826, 0.9258], ["H", "4e", 0.2592, 0.5917, 0.9841], ["H", "4e", 0.3087, 0.0385, 0.0381], ["H", "4e", 0.3547, 0.5576, 0.3164], ["H", "4e", 0.3666, 0.109, 0.4098], ["H", "4e", 0.3745, 0.2362, 0.0841], ["O", "4e", 0.2832, 0.6802, 0.4564], ["N", "4e", 0.1662, 0.2558, 0.0831], ["Cl", "4e", 0.4481, 0.6767, 0.7304]], "relaxed_in": "r²SCAN+rVV10", "starting_structure": "a measured one from the Crystallography Open Database"}, "values": {"sites": {"C1": {"Vzz_1e21_V_per_m2": 2.9, "asymmetry": 0.09}, "C2": {"Vzz_1e21_V_per_m2": 3.69, "asymmetry": 0.6}, "C3": {"Vzz_1e21_V_per_m2": 0.9, "asymmetry": 0.91}, "C4": {"Vzz_1e21_V_per_m2": -2.33, "asymmetry": 0.19}, "C5": {"Vzz_1e21_V_per_m2": 2.57, "asymmetry": 0.32}, "C6": {"Vzz_1e21_V_per_m2": 2.81, "asymmetry": 0.12}, "C7": {"Vzz_1e21_V_per_m2": 2.61, "asymmetry": 0.3}, "C8": {"Vzz_1e21_V_per_m2": -3.21, "asymmetry": 0.95}, "H1": {"Vzz_1e21_V_per_m2": 2.92, "asymmetry": 0.06, "isotope": "2H", "quadrupole_coupling_size_MHz": 0.202, "highest_NQR_line_MHz": 0.154}, "H2": {"Vzz_1e21_V_per_m2": 2.69, "asymmetry": 0.04, "isotope": "2H", "quadrupole_coupling_size_MHz": 0.186, "highest_NQR_line_MHz": 0.141}, "H3": {"Vzz_1e21_V_per_m2": 2.95, "asymmetry": 0.07, "isotope": "2H", "quadrupole_coupling_size_MHz": 0.204, "highest_NQR_line_MHz": 0.157}, "H4": {"Vzz_1e21_V_per_m2": 2.75, "asymmetry": 0.05, "isotope": "2H", "quadrupole_coupling_size_MHz": 0.19, "highest_NQR_line_MHz": 0.145}, "H5": {"Vzz_1e21_V_per_m2": 2.89, "asymmetry": 0.06, "isotope": "2H", "quadrupole_coupling_size_MHz": 0.2, "highest_NQR_line_MHz": 0.153}, "H6": {"Vzz_1e21_V_per_m2": 2.91, "asymmetry": 0.07, "isotope": "2H", "quadrupole_coupling_size_MHz": 0.201, "highest_NQR_line_MHz": 0.154}, "H7": {"Vzz_1e21_V_per_m2": 3.11, "asymmetry": 0.21, "isotope": "2H", "quadrupole_coupling_size_MHz": 0.215, "highest_NQR_line_MHz": 0.173}, "O": {"Vzz_1e21_V_per_m2": -15.1, "asymmetry": 0.26, "isotope": "17O", "quadrupole_coupling_size_MHz": 9.32, "highest_NQR_line_MHz": 2.76}, "N": {"Vzz_1e21_V_per_m2": -7.55, "asymmetry": 0.38, "isotope": "14N", "quadrupole_coupling_size_MHz": 3.73, "highest_NQR_line_MHz": 3.15}, "Cl": {"Vzz_1e21_V_per_m2": 35.2, "asymmetry": 0.11, "Vzz_axis": "towards a neighbouring C", "isotope": "35Cl", "quadrupole_coupling_size_MHz": 69.6, "highest_NQR_line_MHz": 34.9}}}, "ground_state": {"method": "r²SCAN+rVV10", "program": "dft", "energy_above_hull_meV_per_atom": 248, "magnetic_order": "none"}, "notes_on_the_results": {"notes": ["Among the atoms of Cl, Vzz lies along 2 different directions.", "By Löwdin's projections, Cl's p orbital along the axis of Vzz holds 1.27 electrons, and the two across it 1.93 each on average. These counts move charge from anions to cations, so they compare only between sites with like neighbours, and to about 0.03 electron. In our tests such counts followed large changes of a gradient, but not always those of about 10%.", "Where the asymmetry is near 1, Vzz's sign and axis say little.", "The remaining notes are on the crystal's structure and ground state.", "The crystal's relaxation moved far from the starting structure.", "Its volume ends 9% smaller and its cell's b ends 6% shorter than in the measured structure from which it began. The calculation leaves out thermal and zero-point expansion."]}, "run_times": {"this_property": ["r²SCAN+rVV10 single point with electric field gradients (72 atoms, 56 k-points): 31 s on 16 vCPUs (Intel Xeon).", "r²SCAN+rVV10 single point (72 atoms, 56 k-points): 41 s on 16 vCPUs (Intel Xeon).", "Together these used 19 vCPU-minutes."]}}